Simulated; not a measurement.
{"formula": "Rb2PdBr6", "space_group": "Fm-3m", "property": "surface energy and band edges", "of": {"face": "(3 3 1)", "termination": "2 Br (out of RbBr3), with RbBr (out of RbBr3) at 1.13 Å and Pd at 1.71 Å beneath it as cut"}, "method": {"name": "r²SCAN+rVV10 on a slab, with HSE06 for the band edges that are marked so", "program": "dft", "known_error": "In our tests on ten faces, ionisation energies were on average 0.4 eV off in HSE06 and 0.8 in r²SCAN, and up to 1.1 and 1.7 too low (MgO), and seven faces' affinities 0.3 and 0.4 eV off on average, and up to 0.9 and 1.2; the surface energy is untested."}, "notes": ["The band edges are the crystal's own, and leave out the face's states in the gap.", "The cut isn't flat, but goes round some atoms.", "The cut breaks 15.5 Rb–Br (3.65 Å) bonds per nm², for the two new faces together.", "The slab is bare and stoichiometric. A learned potential (PET-OMat) chose its cut and starting positions, from which r²SCAN+rVV10 relaxed it, with its middle held. A reconstruction may have been missed."], "caution": "The crystal's structure or ground state is in some doubt; see the notes after the results.", "structure": {"cell": {"a": 10.308}, "sites": [["Rb", "8c", 0.25, 0.25, 0.25], ["Pd", "4a", 0, 0, 0], ["Br", "24e", 0.241, 0, 0]], "relaxed_in": "r²SCAN+rVV10", "starting_structure": "a calculated one from the Materials Project", "slab": {"atoms": 72, "thickness_A": 18.9, "surface_cell": {"a": 7.29, "b": 16.3, "gamma": 77.1}}}, "values": {"surface_energy_J_per_m2": 0.22, "ionisation_energy_eV": 6.69, "electron_affinity_eV": 6.12, "ionisation_energy_hse06_eV": 7.18, "electron_affinity_hse06_eV": 5.88, "gap_at_face_eV": 0.44, "filled_surface_states_above_valence_top_eV": 0.14, "tensile_surface_stress_averaged_over_directions_N_per_m": 0.1, "outer_atoms_move_out_from_slab_middle_A": {"Br": -0.04}}, "ground_state": {"method": "r²SCAN+rVV10", "program": "dft", "energy_above_hull_meV_per_atom": 0, "magnetic_order": "none"}, "notes_on_the_results": {"notes": ["The remaining notes are on the crystal's structure and ground state.", "In our tests on compounds of Rh, Ir, Pd, Pt or Au with oxygen or a halogen, so narrow a gap in r²SCAN+rVV10 was typically 45 to 65% narrower than HSE06's, which may itself be too wide."]}, "run_times": {"this_property": ["The learned potential PET-OMat, first guess at the structure, which DFT may not use (9 atoms): 11 s on 4 vCPUs (AMD EPYC).", "The learned potential PET-OMat, screening and relaxations of candidate slabs, 3 runs (at most 128 atoms): from 39 s (1 face) to 3.6 min (7 faces) on 16 vCPUs (AMD EPYC), summing to 5.5 min.", "r²SCAN+rVV10 relaxation in a fixed cell, 6 runs (cell with vacuum): from 13 s (36 atoms, 16 k-points, 2 steps) to 83 s (72 atoms, 8 k-points, 4 steps) on 16 vCPUs (AMD EPYC), summing to 3.6 min.", "r²SCAN+rVV10 single point, 7 runs (cell with vacuum): from 11 s (27 atoms, 16 k-points) to 65 s (72 atoms, 8 k-points) on 16 vCPUs (AMD EPYC), summing to 3.4 min.", "r²SCAN+rVV10 single point, 5 runs: from 14 s (9 atoms, 96 k-points) to 34 s (27 atoms, 6 k-points, cell with vacuum) on 4 vCPUs (AMD EPYC), summing to 1.9 min.", "r²SCAN+rVV10 single point with band energies, 3 runs (cell with vacuum): from 20 s (36 atoms, 16 k-points, bands at 7 k-points) to 1.8 min (72 atoms, 8 k-points, bands at 15 k-points) on 16 vCPUs (AMD EPYC), summing to 2.7 min.", "r²SCAN+rVV10 single point with band energies (9 atoms, 4×4×4 k-mesh, bands at 1 k-point): 8 s on 4 vCPUs (AMD EPYC).", "HSE06 single point (9 atoms, 4×4×4 k-mesh): 17 s on 16 vCPUs (Intel Xeon).", "HSE06 single point, 3 runs (cell with vacuum): from 43 s (27 atoms, 9 k-points) to 2.2 min (45 atoms, 3 k-points) on 16 vCPUs (AMD EPYC), summing to 4.0 min.", "Together these used 5.4 vCPU-hours.", "These runs were for 3 cuts of its faces together."]}}